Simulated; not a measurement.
{"formula": "SrCaB5O9Cl·H2O", "space_group": "P1", "property": "Seebeck coefficient against doping and temperature", "of": {"carriers": "electrons"}, "method": {"name": "Boltzmann equation at a constant relaxation time, on r²SCAN's bands with spin–orbit coupling", "program": "The DFT code and BoltzTraP2 26.3.1", "known_error": "In our only tests with gaps over 1 eV in r²SCAN, on three oxides and TiCoSb, whose gaps reach 2.2 eV, it fell short of all 14 measured coefficients, typically by a third."}, "notes": ["BoltzTraP2 interpolated the bands from 245 k-points that symmetry leaves distinct, and misses further points near the edges by about 1 meV.", "Each mass is that of one parabolic band with as many electrons and the same conductivity or Seebeck coefficient.", "The values without an axis are for grains of all orientations side by side. In so low a symmetry the axes are the conductivity's principal ones, which are found anew at each doping and temperature.", "While one sign of carrier conducts, the coefficient depends on how the relaxation time changes with energy, and not on its length. The second set of values has scattering in proportion to the density of states, which in doped crystals missed measurements by more, nearly always falling short, and sometimes had the wrong sign.", "The highest power factor is sought among the dopings of 10¹⁷ to 10²¹ per cm³ that give the coefficient the carriers' own sign, and leave the Fermi level within 0.5 eV of the gap.", "Doping only moves the Fermi level in the static crystal's bands, which is crude at 10²¹ per cm³. Phonon drag and polarons are left out, and whether the crystal can be so doped or so heated isn't calculated.", "The remaining notes are on the crystal's structure and ground state.", "The gap in r²SCAN is typically 20 to 30% too narrow, by our tests."], "caution": "Some of these results are doubtful; see the notes after them.", "structure": {"cell": {"a": 6.384, "b": 6.464, "c": 6.621, "alpha": 75.85, "beta": 60.99, "gamma": 60.75}, "sites": [["Sr", "1a", 0.0281, -0.0275, -0.0132], ["Ca", "1a", 0.8871, 0.4576, 0.4484], ["H", "1a", -0.1093, 0.5753, 0.9981], ["H", "1a", 0.1861, 0.4042, 0.9389], ["B", "1a", 0.3522, 0.9789, 0.3301], ["B", "1a", 0.3779, 0.5693, 0.439], ["B", "1a", 0.4911, 0.1296, 0.5397], ["B", "1a", 0.5918, 0.0258, 0.8785], ["B", "1a", 0.9554, 0.8992, 0.4814], ["O", "1a", 0.0365, 0.5427, 0.0333], ["O", "1a", 0.1063, 0.0323, 0.3193], ["O", "1a", 0.1312, 0.6404, 0.4551], ["O", "1a", 0.2855, 0.1394, 0.497], ["O", "1a", 0.3972, 0.109, 0.8036], ["O", "1a", 0.4733, 0.7298, 0.4053], ["O", "1a", 0.5402, 0.3427, 0.4697], ["O", "1a", 0.5494, 0.0113, 0.1018], ["O", "1a", 0.7475, 0.9305, 0.4293], ["O", "1a", 0.8524, 0.9661, 0.7203], ["Cl", "1a", 0.6253, 0.5113, 0.9138]], "relaxed_in": "r²SCAN", "starting_structure": "a calculated one from the Materials Project"}, "values": {"net_doping_per_cm3": [1e+18, 1e+19, 1e+20, 1e+21], "seebeck_coefficient_microvolt_per_K": {"300 K": [-416, -225, -75, null], "600 K": [-507, -311, -134, null], "900 K": [-561, -364, -178, null]}, "seebeck_coefficient_with_scattering_by_density_of_states_microvolt_per_K": {"300 K": [-366, -180, -48, null], "600 K": [-456, -262, -93, null], "900 K": [-508, -311, -129, null]}, "seebeck_coefficient_by_axis_microvolt_per_K": {"best conducting": {"300 K": [-417, -225, -76, null], "600 K": [-508, -313, -136, null], "900 K": [-564, -367, -181, null]}, "second": {"300 K": [-417, -225, -75, null], "600 K": [-508, -312, -135, null], "900 K": [-562, -365, -179, null]}, "third": {"300 K": [-415, -223, -73, null], "600 K": [-504, -308, -131, null], "900 K": [-556, -358, -172, null]}}, "conductivity_over_relaxation_time_1e18_per_ohm_m_s": {"300 K": [0.05, 0.5, 4.8, null], "600 K": [0.049, 0.48, 4.7, null], "900 K": [0.047, 0.46, 4.5, null]}, "conductivity_over_relaxation_time_by_axis_1e18_per_ohm_m_s": {"best conducting": {"300 K": [0.058, 0.57, 5.5, null], "600 K": [0.056, 0.56, 5.4, null], "900 K": [0.054, 0.54, 5.3, null]}, "second": {"300 K": [0.05, 0.5, 4.8, null], "600 K": [0.049, 0.49, 4.7, null], "900 K": [0.047, 0.47, 4.5, null]}, "third": {"300 K": [0.043, 0.43, 4.0, null], "600 K": [0.041, 0.41, 3.9, null], "900 K": [0.039, 0.38, 3.7, null]}}, "fermi_level_above_the_conduction_band_bottom_eV": {"300 K": [-0.06, 0.01, 0.13, null], "600 K": [-0.17, -0.05, 0.12, null], "900 K": [-0.31, -0.13, 0.09, null]}, "conductivity_mass_in_electron_masses": {"300 K": [0.56, 0.56, 0.59, null], "600 K": [0.58, 0.58, 0.6, null], "900 K": [0.61, 0.61, 0.63, null]}, "seebeck_mass_in_electron_masses": {"300 K": [0.55, 0.55, 0.56, null], "600 K": [0.56, 0.56, 0.56, null], "900 K": [0.56, 0.56, 0.57, null]}, "highest_power_factor_over_relaxation_time_1e10_W_per_m_K2_s": {"300 K": 3.1, "600 K": 8.4, "900 K": 15}, "doping_at_that_power_factor_per_cm3": {"300 K": 4e+19, "600 K": 1e+20, "900 K": 2e+20}, "seebeck_coefficient_at_that_power_factor_microvolt_per_K": {"300 K": -130, "600 K": -137, "900 K": -141}, "gap_of_these_bands_eV": 6.08}, "ground_state": {"method": "r²SCAN", "program": "dft", "energy_above_hull_meV_per_atom": 0, "magnetic_order": "none"}, "notes_on_the_results": {"notes": ["The bands have a gap of 6.08 eV, against a gap of 6.08 eV without spin–orbit coupling.", "Within 0.3 eV of their bottom, the conduction bands have minima at Γ (one valley).", "A null Seebeck coefficient at one doping is where the Fermi level would lie over 0.5 eV beyond the gap, which wasn't calculated.", "The remaining notes are on the crystal's structure and ground state.", "The crystal's relaxation moved far from the starting structure."]}, "run_times": {"this_property": ["r²SCAN+SOC single point with band energies, 3 runs (20 atoms, 4×4×4 k-mesh): from 37 s (bands at 20 k-points) to 2.1 min (bands at 153 k-points) on 16 vCPUs, summing to 4.6 min.", "BoltzTraP2, band interpolation and Boltzmann transport (20 atoms, 24 bands, 245 irreducible k-points): 13 s on 4 vCPUs (AMD EPYC).", "BoltzTraP2, band interpolation and search for valleys (20 atoms, 24 bands, 245 irreducible k-points): 6 s on 4 vCPUs (AMD EPYC).", "Together these used 74 vCPU-minutes."]}}